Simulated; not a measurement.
{"formula": "WMoO4", "space_group": "Cmmm", "property": "band gap and magnetic moments under pressure", "method": {"name": "r²SCAN+U (U = 3 eV on W and 2.7 eV on Mo), from cells of slightly less and more volume with the shape and atoms relaxed, at 0 K", "program": "dft", "known_error": "In our tests of r²SCAN on nine mostly stiff crystals without moments, the gap's dE/d ln V was on average 1.0 eV from the measured one and its dE/dP 7 meV per GPa, though a soft crystal's error per GPa can be many times that, and those tests say nothing of a magnet's slopes."}, "notes": ["The slopes leave out spin–orbit coupling, which can change them.", "The remaining notes are on the crystal's structure and ground state.", "The gap in r²SCAN+U may be too narrow, but a U on Mo or W can also open a gap in a crystal that is really a metal.", "The magnetic orders were compared without spin–orbit coupling, which is strong on W, and can change which is lowest.", "r²SCAN+U can choose the wrong magnetic order, or give one to a crystal that really has none."], "caution": "The crystal's structure or ground state is in some doubt; see the notes after the results.", "structure": {"cell": {"a": 6.56, "b": 6.687, "c": 3.222}, "sites": [["W", "2a", 0, 0, 0], ["Mo", "2c", 0.5, 0, 0.5], ["O", "4g", 0.2915, 0, 0], ["O", "4j", 0, 0.1844, 0.5]], "relaxed_in": "r²SCAN+U (U = 3 eV on W and 2.7 eV on Mo)", "starting_structure": "a calculated one from the Alexandria database"}, "values": {"gap_slope_with_pressure_meV_per_GPa": -17.9, "gap_slope_with_log_volume_eV": 4.1, "least_direct_gap_slope_with_log_volume_eV": 3.89, "log_moment_slope_with_log_volume": 0.12, "hydrostatic_bulk_modulus_GPa": 229}, "ground_state": {"method": "r²SCAN+U", "program": "dft", "energy_above_hull_meV_per_atom": 0, "band_gap_eV": 0.43, "band_gap_with_spin_orbit_eV": 0.42, "magnetic_order": "ferromagnetic"}, "notes_on_the_results": {"notes": ["With 2% less and more volume (steps of 0.02 in ln V), and the shape and atoms relaxed, in the same magnetic order, the pressure changes by +4.78 and −4.36 GPa, which is a bulk modulus of 229 GPa. Each 1% of volume changes a by 0.37%, b by 0.45% and c by 0.18%.", "The r²SCAN+U gap changes by −83 meV when squeezed and by +81 meV when stretched, so dE/d ln V is 4.10 eV and dE/dP is −17.9 meV per GPa.", "The least direct gap changes by −79 meV when squeezed and by +77 meV when stretched, so its dE/d ln V is 3.89 eV and its dE/dP is −17.0 meV per GPa.", "The integral of the spin density's size, which is 0.69 μB per atom, changes by −0.23% when squeezed and by +0.24% when stretched, so d ln m/d ln V is 0.12. The net moment doesn't change.", "The remaining notes are on the crystal's structure and ground state.", "A U works against bonds between atoms of Mo or W, and favours moments in their place: in our tests with r²SCAN, it removed the pairs of MoO₂'s measured structure, and took the real La₂Mo₂O₇ from 9 to 67 meV per atom above the hull. Here such atoms have moments and lie near enough to bond, so those moments, the structure and any gap may be false, and the crystal may seem more stable than it is."]}, "run_times": {"this_property": ["r²SCAN+U relaxation in a fixed cell, 6 runs (6 atoms, 512 k-points, spin-polarised): from 13 s (1 step) to 22 s (3 steps) on 16 vCPUs, summing to 1.9 min.", "r²SCAN+U single point with band energies, 3 runs (6 atoms, 512 k-points, spin-polarised): from 15 s to 19 s (both of those: bands at 68 k-points) on 4 vCPUs (AMD EPYC), summing to 52 s.", "Together these used 33 vCPU-minutes."]}}